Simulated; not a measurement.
{"formula": "Ti2V4Al3N3", "space_group": "C2/c", "property": "magnetic ground state among collinear orders", "method": {"name": "r²SCAN", "program": "dft", "known_error": "On metals of V to Ni other than oxides and halides in our tests, it told rightly whether a magnet has a net moment or is an antiferromagnet in 82 of 96, made strong magnets' net moments 14% too large on average, and gave moments to 13 of 22 that have no magnetic order. Its competing phases and elements may have used any of our builds. Put on one zero, their energies agreed within 0.13 meV per atom in nine of ten, but about one magnetic run in fifty ended in another state."}, "notes": ["The moments are spins alone, and a site's is that within a sphere whose radius is about 0.4 of its atom's shortest bond.", "A label such as V1 counts that element's sites, in the structure's order.", "Plain r²SCAN's moments in the antiferromagnetic metals that we tested were about right where the measured ones are large, but 1 to 2 μB too high where those are about 2 μB or less. Plain r²SCAN also gives moments, small or large, to many metals that have no magnetic order."], "caution": "Some of these results are doubtful; see the notes after them.", "values": {"magnetic_order": "antiferromagnetic", "kind_of_order_is_decided_in_this_method": true, "net_moment_μB_per_formula_unit": 0.0, "site_moments_μB": {"Ti": [0.06, -0.06], "V1": [0.57, -0.57], "V2": [0.68, -0.68]}, "list_of_orders": [{"order": "the ground state's order (spins opposed in none of the V1–V1 pairs at 2.76 Å, all of the V2–V2 pairs at 2.76 Å, none of the V1–V2 pairs at 2.76 Å, all at 4.00 Å, all of the V2–V2 pairs at 4.00 Å and all of the V1–V1 pairs at 4.00 Å)", "energy_meV_per_magnetic_atom": -16.0}, {"order": "spins opposed in none of the V1–V1 pairs at 2.76 Å, none of the V2–V2 pairs at 2.76 Å, all of the V1–V2 pairs at 2.76 Å, all at 4.00 Å, none of the V2–V2 pairs at 4.00 Å and none of the V1–V1 pairs at 4.00 Å (0.4 μB on V)", "energy_meV_per_magnetic_atom": -5.6}, {"order": "spins opposed in all of the V1–V1 pairs at 2.76 Å, all of the V2–V2 pairs at 2.76 Å, none of the V1–V2 pairs at 2.76 Å, none at 4.00 Å, all of the V2–V2 pairs at 4.00 Å and all of the V1–V1 pairs at 4.00 Å (0.4 μB on V)", "energy_meV_per_magnetic_atom": -5.0}, {"order": "no moments", "energy_meV_per_magnetic_atom": 0}]}, "structure": {"cell": {"a": 8.686, "b": 5.016, "c": 13.591, "beta": 102.28}, "sites": [["Ti", "8f", 0.0531, 0.0825, 0.9093], ["V", "8f", 0.1118, 0.418, 0.0838], ["V", "8f", 0.2216, 0.4166, 0.4159], ["Al", "4e", 0, 0.5578, 0.25], ["Al", "8f", 0.1795, 0.0978, 0.2499], ["N", "4c", 0.25, 0.25, 0], ["N", "8f", 0.0826, 0.2497, 0.4998]], "relaxed_in": "r²SCAN", "starting_structure": "a calculated one from the Open Quantum Materials Database"}, "ground_state": {"method": "r²SCAN", "program": "dft", "energy_above_hull_meV_per_atom": 29}, "notes_on_the_results": {"notes": ["By their coarse meshes of k-points, the list's energies can be several meV off.", "Spins are opposed in all of the V2–V2 pairs at 2.79 Å and in 2/3 of the V1–V2 pairs at 2.90 Å. The pairs that N bridges at over 140° are V–N–V at 4.02 Å (180°), all opposed. Only some starts reach its moments, and DFT often gives such a metal moments that the real one lacks, so this one's may not be real.", "This is the lowest state found from 54 collinear starts. The list's distances and energies, per V, are from rougher runs with fewer k-points, on the structure relaxed from parallel spins. With the two compared states relaxed and with the full k-points, this state lies 18.9 meV per V below the state without moments. The list leaves out further states, from −1.5 up."]}}